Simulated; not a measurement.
{"material": "amorphous Sr₀.₇Si₀.₃O₁.₃ on GaN", "family": "amorphous insulators on GaN and silicon carbide", "design": {"channel": "GaN", "host": "Sr", "guest": "Si", "share": 0.3, "nitrogen": 0}, "what": "one cell of amorphous Sr₀.₇Si₀.₃O₁.₃", "formula": "Sr32O60Si14", "method": "Quenched from the melt with the learned potential PET-MAD, which also gave the vibrations, and relaxed with its cell in r²SCAN (our DFT code). The gap with vibrations is from one snapshot, so its difference from the gap at rest is noisy. A gap is at Γ. It passes over one filled level for every 20 anions, and up to as many empty ones that are spread over fewer than ten atoms. Our DFT code is version 0.2.0, and VASP is version 6.6.1, in our patched build r10. PET-MAD gives forces in two ways, as the gradient of its energy and by a quicker direct prediction, which needn't agree with it. This cell was quenched with the gradient, and the glasses in the method's own check against measurements with the direct forces. The optical permittivity is from r²SCAN in VASP.", "check_against_measurements": {"summary": "Barriers for holes were compared with 18 photoemission values from three groups, mostly of simple oxides on GaN. A change of insulator within one group's values was 0.63 eV off, against 1.03 eV for predicting no change, but among the metal oxides alone it was hardly better than predicting no change. Barriers for electrons failed the same check (1.6 eV off, no better than no change), and oxynitrides, the interface's own dipole and the other properties are unchecked.", "properties": {"barrier for holes": {"bar": "missed, with an error in a change of 0.63 eV, where 0.5 was allowed and predicting no change gives 1.03", "least_change_taken_as_resolved": "0.65 eV"}}, "failed": {"barrier for electrons": "an error in a change of 1.63 eV, against a bar of 0.50 and 1.60 for predicting no change"}}, "known_limit": "Against 12 measured cases on GaN and SiC, ten of this method's conduction edges were within about 0.8 eV, as often high as low. MgO's was about 3 eV too low, and that of an oxide of Al and Ti 1.5 eV too high. So a change in the barrier for electrons between insulators was no better than predicting none.", "caveats": ["By our own rule, a cell is partly crystallised if its cations' strongest Bragg peak is over half a perfect crystal's. Glassy ones have 0.15 to 0.4 of it, and some lie between.", "The hybrid's gaps of these glasses can miss those of real films by about 2 eV either way. Silica's is 9.9 eV against a measured 8.9 (Afanas'ev and Stesmans, 2000), and MgO's barriers on GaN are 2.3 eV for holes and 0.1 for electrons, against a measured 1.2 and 2.8 (Supardan and colleagues, 2019)."], "quench_ps": 13.8, "partly_crystallised": false, "density_g_cm3": 3.777, "optical_permittivity_zz": 2.801, "gap_ev": {"r2scan": 3.062, "hse06": 3.971, "dielectric_dependent_pbe0": 5.606, "dielectric_dependent_pbe0_with_vibrations": 5.399}, "cations": {"Si": {"anions_around": 4.0, "median_bond_angstrom": 1.627}, "Sr": {"anions_around": 5.719, "median_bond_angstrom": 2.545}}, "largest_force_left_ev_angstrom": 0.028, "structure_from_learned_potential": {"lattice_angstrom": [[12.246, 0.0, 0.0], [0.0, 12.246, 0.0], [0.0, 0.0, 12.246]], "sites_fractional": [["O", 0.4817, 0.8688, 0.8205], ["Si", 0.5535, 0.405, 0.5048], ["Sr", 0.8416, 0.837, 0.3707], ["Sr", 0.829, 0.5134, 0.5322], ["Si", 0.4185, 0.6105, 0.1734], ["Si", 0.514, 0.3991, 0.0751], ["O", 0.8655, 0.9875, 0.5097], ["O", 0.5877, 0.9728, 0.5919], ["O", 0.2216, 0.1594, 0.8507], ["O", 0.9666, 0.4525, 0.8677], ["O", 0.0472, 0.487, 0.5338], ["O", 0.6256, 0.5168, 0.5118], ["Sr", 0.3657, 0.4139, 0.3388], ["Sr", 0.7802, 0.7537, 0.6677], ["O", 0.1046, 0.1636, 0.4235], ["Sr", 0.6406, 0.9891, 0.7836], ["Si", 0.5627, 0.9852, 0.3037], ["Sr", 0.152, 0.5121, 0.1313], ["Si", 0.2135, 0.248, 0.7536], ["Si", 0.1551, 0.2484, 0.3387], ["O", 0.0108, 0.2575, 0.9511], ["O", 0.515, 0.1522, 0.7902], ["O", 0.6433, 0.4205, 0.0979], ["O", 0.7577, 0.7308, 0.228], ["O", 0.0845, 0.566, 0.3301], ["Si", 0.4746, 0.9531, 0.5269], ["Sr", 0.1172, 0.8417, 0.0911], ["O", 0.8719, 0.6991, 0.5052], ["O", 0.4888, 0.2719, 0.1067], ["Sr", 0.4897, 0.8463, 0.0303], ["O", 0.9731, 0.8408, 0.2244], ["O", 0.0221, 0.9879, 0.0015], ["Sr", 0.0581, 0.995, 0.3135], ["O", 0.6576, 0.9293, 0.9858], ["O", 0.4899, 0.0333, 0.4116], ["Sr", 0.4654, 0.6459, 0.5537], ["O", 0.5462, 0.3597, 0.3795], ["Sr", 0.917, 0.6379, 0.173], ["Sr", 0.1433, 0.1254, 0.0417], ["O", 0.3912, 0.0509, 0.0021], ["O", 0.4818, 0.9051, 0.2355], ["Sr", 0.8139, 0.8576, 0.077], ["O", 0.2509, 0.6645, 0.5764], ["Sr", 0.071, 0.7061, 0.485], ["Sr", 0.649, 0.2826, 0.2443], ["O", 0.6684, 0.9276, 0.3537], ["O", 0.7547, 0.18, 0.9249], ["O", 0.5899, 0.7187, 0.7007], ["O", 0.3132, 0.6408, 0.1002], ["Sr", 0.3994, 0.2429, 0.9183], ["Sr", 0.6682, 0.5946, 0.9836], ["O", 0.8626, 0.3741, 0.6843], ["O", 0.0746, 0.6574, 0.0529], ["O", 0.7537, 0.4425, 0.8593], ["O", 0.4229, 0.4362, 0.536], ["O", 0.5914, 0.0942, 0.2345], ["Sr", 0.4251, 0.2074, 0.6207], ["Sr", 0.827, 0.3378, 0.016], ["O", 0.8377, 0.9317, 0.7285], ["Si", 0.8747, 0.023, 0.6372], ["Sr", 0.3761, 0.0929, 0.1937], ["O", 0.1865, 0.6241, 0.775], ["O", 0.9569, 0.4332, 0.1545], ["O", 0.5283, 0.6707, 0.1349], ["Sr", 1.0, 0.6581, 0.8802], ["O", 0.3163, 0.3326, 0.7556], ["O", 0.789, 0.1263, 0.6555], ["O", 0.5064, 0.6761, 0.9044], ["O", 0.0648, 0.264, 0.2366], ["O", 0.842, 0.2636, 0.2254], ["O", 0.8654, 0.5855, 0.7301], ["Si", 0.0655, 0.3624, 0.8931], ["Sr", 0.605, 0.1057, 0.0238], ["Sr", 0.5937, 0.7319, 0.3085], ["Sr", 0.6878, 0.2717, 0.7579], ["O", 0.1019, 0.3262, 0.7654], ["O", 0.168, 0.416, 0.9544], ["O", 0.3817, 0.6915, 0.737], ["Sr", 0.3399, 0.993, 0.8101], ["O", 0.1645, 0.3744, 0.3963], ["O", 0.2159, 0.9777, 0.2023], ["O", 0.9511, 0.3915, 0.3692], ["O", 0.5977, 0.302, 0.5773], ["O", 0.1462, 0.8771, 0.436], ["Sr", 0.2257, 0.4712, 0.6344], ["Si", 0.8579, 0.4643, 0.7815], ["Si", 0.2505, 0.7153, 0.7011], ["Sr", 0.0043, 0.253, 0.5928], ["O", 0.2157, 0.8402, 0.7174], ["O", 0.4346, 0.4736, 0.1598], ["O", 0.4537, 0.831, 0.4791], ["O", 0.2733, 0.236, 0.2858], ["O", 0.4757, 0.4273, 0.9533], ["O", 0.3739, 0.0095, 0.5928], ["Si", 0.0619, 0.4626, 0.4061], ["Si", 0.9482, 0.3362, 0.242], ["O", 0.2067, 0.1995, 0.6321], ["O", 0.9959, 0.0693, 0.6695], ["Si", 0.4979, 0.7418, 0.7913], ["Sr", 0.3335, 0.5595, 0.9102], ["Sr", 0.1702, 0.9978, 0.5843], ["Sr", 0.9206, 0.0845, 0.8704], ["Sr", 0.692, 0.0943, 0.4857], ["Sr", 0.3081, 0.8328, 0.335], ["O", 0.8391, 0.6879, 0.9877], ["O", 0.3981, 0.6275, 0.3052]]}, "structure_after_r2scan": {"lattice_angstrom": [[12.342, -0.405, 0.648], [-0.405, 11.859, -0.073], [0.648, -0.073, 12.533]], "sites_fractional": [["O", 0.4895, 0.8697, 0.8173], ["Si", 0.5376, 0.4156, 0.5033], ["Sr", 0.8168, 0.8119, 0.3961], ["Sr", 0.7907, 0.4771, 0.5113], ["Si", 0.4241, 0.5975, 0.1631], ["Si", 0.5133, 0.3802, 0.0791], ["O", 0.8785, 0.9873, 0.4967], ["O", 0.571, 0.0246, 0.5446], ["O", 0.2213, 0.1527, 0.8597], ["O", 0.9718, 0.4518, 0.8639], ["O", 0.103, 0.4422, 0.5174], ["O", 0.6125, 0.5203, 0.4463], ["Sr", 0.3593, 0.4327, 0.3571], ["Sr", 0.7848, 0.7278, 0.7011], ["O", 0.0797, 0.1831, 0.4137], ["Sr", 0.6272, 0.9956, 0.7217], ["Si", 0.6019, 0.0256, 0.2701], ["Sr", 0.1532, 0.5077, 0.1386], ["Si", 0.226, 0.2464, 0.7661], ["Si", 0.1103, 0.239, 0.2993], ["O", 0.988, 0.255, 0.9507], ["O", 0.5039, 0.1437, 0.7727], ["O", 0.6433, 0.4057, 0.0854], ["O", 0.7422, 0.7167, 0.2517], ["O", 0.1501, 0.5905, 0.3591], ["Si", 0.4723, 0.9743, 0.4767], ["Sr", 0.1098, 0.8459, 0.1244], ["O", 0.8519, 0.6682, 0.5276], ["O", 0.4733, 0.2511, 0.1069], ["Sr", 0.5207, 0.8512, 0.007], ["O", 0.9593, 0.8436, 0.2533], ["O", 0.9938, 0.9691, 0.0129], ["Sr", 0.0611, 0.9698, 0.3686], ["O", 0.7055, 0.9419, 0.9711], ["O", 0.4948, 0.046, 0.3602], ["Sr", 0.4805, 0.6677, 0.5405], ["O", 0.5029, 0.3205, 0.4146], ["Sr", 0.8925, 0.6259, 0.1838], ["Sr", 0.0975, 0.1367, 0.0376], ["O", 0.3969, 0.0248, 0.0054], ["O", 0.5461, 0.9527, 0.177], ["Sr", 0.8223, 0.8664, 0.1047], ["O", 0.2631, 0.673, 0.5893], ["Sr", 0.0432, 0.6708, 0.5546], ["Sr", 0.6507, 0.3444, 0.27], ["O", 0.6881, 0.9542, 0.3249], ["O", 0.744, 0.1984, 0.9043], ["O", 0.5976, 0.7467, 0.6706], ["O", 0.3265, 0.5941, 0.0879], ["Sr", 0.4035, 0.2279, 0.922], ["Sr", 0.6698, 0.5921, 0.9809], ["O", 0.8846, 0.3971, 0.6701], ["O", 0.0709, 0.6551, 0.0819], ["O", 0.7678, 0.4739, 0.8372], ["O", 0.4176, 0.4639, 0.5458], ["O", 0.6576, 0.1457, 0.2272], ["Sr", 0.4404, 0.1966, 0.6045], ["Sr", 0.8185, 0.3519, 0.9978], ["O", 0.8165, 0.9273, 0.7063], ["Si", 0.8748, 0.0233, 0.6229], ["Sr", 0.3573, 0.0594, 0.1979], ["O", 0.1977, 0.6124, 0.7889], ["O", 0.8555, 0.4087, 0.1917], ["O", 0.5282, 0.6749, 0.1123], ["Sr", 0.0199, 0.6683, 0.9078], ["O", 0.3246, 0.3424, 0.7781], ["O", 0.7959, 0.1327, 0.6354], ["O", 0.538, 0.6686, 0.8731], ["O", 0.9968, 0.265, 0.2441], ["O", 0.8092, 0.3052, 0.3781], ["O", 0.9336, 0.6115, 0.7375], ["Si", 0.0598, 0.3601, 0.8942], ["Sr", 0.6138, 0.109, 0.0324], ["Sr", 0.5706, 0.7683, 0.2782], ["Sr", 0.6941, 0.2853, 0.748], ["O", 0.1128, 0.3194, 0.7735], ["O", 0.1519, 0.4136, 0.964], ["O", 0.3941, 0.6864, 0.7356], ["Sr", 0.3435, 0.9864, 0.8333], ["O", 0.1658, 0.373, 0.3159], ["O", 0.2278, 0.9111, 0.2563], ["O", 0.9729, 0.4538, 0.3559], ["O", 0.6028, 0.3573, 0.5918], ["O", 0.1146, 0.8491, 0.4977], ["Sr", 0.2401, 0.4669, 0.6469], ["Si", 0.8879, 0.4843, 0.7704], ["Si", 0.2639, 0.711, 0.7149], ["Sr", 0.0187, 0.2547, 0.5989], ["O", 0.231, 0.8365, 0.7474], ["O", 0.4549, 0.4611, 0.1767], ["O", 0.4661, 0.84, 0.4468], ["O", 0.1851, 0.1745, 0.2104], ["O", 0.4802, 0.4171, 0.9647], ["O", 0.3596, 0.0123, 0.5387], ["Si", 0.0983, 0.469, 0.3934], ["Si", 0.9046, 0.3524, 0.2897], ["O", 0.2312, 0.1986, 0.6452], ["O", 0.9923, 0.0625, 0.6639], ["Si", 0.5102, 0.7434, 0.7757], ["Sr", 0.3483, 0.5316, 0.8972], ["Sr", 0.1738, 0.9812, 0.622], ["Sr", 0.8701, 0.045, 0.8793], ["Sr", 0.7409, 0.114, 0.447], ["Sr", 0.2681, 0.7773, 0.3846], ["O", 0.8438, 0.6801, 0.0094], ["O", 0.3963, 0.6298, 0.2899]]}, "run_times": ["r²SCAN and HSE06 on the channel's crystal in our DFT code (4 atoms): 11 s on 16 vCPUs (Intel Xeon).", "melt and quench of the insulator on the channel with PET-MAD, 10 runs (292 atoms): 533 to 1,577 s each on 16 vCPUs (AMD EPYC, Intel Xeon).", "r²SCAN relaxation of the stack in our DFT code, 10 runs (382 atoms): 424 to 1,508 s each on 16 vCPUs (AMD EPYC, Intel Xeon).", "melt, quench and vibrations of the glass with PET-MAD, on its energy's gradient, 6 runs (106 atoms): 2,519 to 3,505 s each on 4 vCPUs (AMD EPYC).", "r²SCAN relaxation of the glass in our DFT code, 6 runs (106 atoms): 272 to 932 s each on 16 vCPUs (AMD EPYC, Intel Xeon).", "levels of the glass in our DFT code, once with HSE06 and twice with dielectric-dependent PBE0, 6 runs (106 atoms): 210 to 1,200 s each on 16 vCPUs (AMD EPYC, Intel Xeon)."]}